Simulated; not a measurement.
{"material": "amorphous Ca₀.₆Ta₀.₄O₁.₆ on GaN", "family": "amorphous insulators on GaN and silicon carbide", "design": {"channel": "GaN", "host": "Ca", "guest": "Ta", "share": 0.4, "nitrogen": 0}, "what": "one periodic stack of amorphous Ca₀.₆Ta₀.₄O₁.₆ and GaN(0001), with two interfaces", "formula": "Ca24Ga120Ta16H18N120O73", "method": "Quenched from the melt with the learned potential PET-MAD, and partly relaxed in r²SCAN with the channel's inner planes held. The barriers use this stack's line-up, HSE06 edges for the channel, and dielectric-dependent PBE0 edges for the vibrating glass. The channel is two mirrored halves, whose backs are capped with hydrogen and face each other across a gap.", "check_against_measurements": {"summary": "Barriers for holes were compared with 18 photoemission values from three groups, mostly of simple oxides on GaN. A change of insulator within one group's values was 0.63 eV off, against 1.03 eV for predicting no change, but among the metal oxides alone it was hardly better than predicting no change. Barriers for electrons failed the same check (1.6 eV off, no better than no change), and oxynitrides, the interface's own dipole and the other properties are unchecked.", "properties": {"barrier for holes": {"bar": "missed, with an error in a change of 0.63 eV, where 0.5 was allowed and predicting no change gives 1.03", "least_change_taken_as_resolved": "0.65 eV"}}, "failed": {"barrier for electrons": "an error in a change of 1.63 eV, against a bar of 0.50 and 1.60 for predicting no change"}}, "known_limit": "Against 12 measured cases on GaN and SiC, ten of this method's conduction edges were within about 0.8 eV, as often high as low. MgO's was about 3 eV too low, and that of an oxide of Al and Ti 1.5 eV too high. So a change in the barrier for electrons between insulators was no better than predicting none.", "caveats": ["By our own rule, a cell is partly crystallised if its cations' strongest Bragg peak is over half a perfect crystal's. Glassy ones have 0.15 to 0.4 of it, and some lie between.", "The hybrid's gaps of these glasses can miss those of real films by about 2 eV either way. Silica's is 9.9 eV against a measured 8.9 (Afanas'ev and Stesmans, 2000), and MgO's barriers on GaN are 2.3 eV for holes and 0.1 for electrons, against a measured 1.2 and 2.8 (Supardan and colleagues, 2019)."], "quench_ps": 13.8, "partly_crystallised": false, "strongest_bragg_peak_of_the_cations": 0.224, "barriers_ev": {"electrons": 1.991, "holes": 1.294}, "r2scan_gap_at_one_k_point_ev": 2.225, "largest_force_left_ev_angstrom": 0.087, "structure_from_learned_potential": {"lattice_angstrom": [[9.567, 5.524, 0.0], [-9.567, 5.524, 0.0], [0.0, 0.0, 47.81]], "sites_fractional": [["Ga", 0.9992, 0.4983, 0.5875], ["Ga", 0.1709, 0.8344, 0.5865], ["Ga", 0.9923, 0.9959, 0.5886], ["Ga", 0.1688, 0.3284, 0.5905], ["Ga", 0.3313, 0.6642, 0.5799], ["Ga", 0.3287, 0.1622, 0.5873], ["Ga", 0.5041, 0.5087, 0.5886], ["Ga", 0.6704, 0.834, 0.5799], ["Ga", 0.5036, 0.0054, 0.5884], ["Ga", 0.6601, 0.3437, 0.5893], ["Ga", 0.8483, 0.6725, 0.5877], ["Ga", 0.835, 0.1723, 0.5883], ["N", 0.1656, 0.6651, 0.5724], ["N", 0.3367, 0.9993, 0.5731], ["N", 0.1606, 0.162, 0.574], ["N", 0.3326, 0.498, 0.5738], ["N", 0.5008, 0.8331, 0.5736], ["N", 0.4932, 0.3366, 0.5738], ["N", 0.677, 0.6699, 0.5736], ["N", 0.8309, 0.0048, 0.5726], ["N", 0.6679, 0.1758, 0.5747], ["N", 0.8335, 0.5004, 0.5738], ["N", 0.0065, 0.8379, 0.5731], ["N", 0.0057, 0.335, 0.5745], ["Ga", 0.1643, 0.6662, 0.5316], ["Ga", 0.3337, 0.0004, 0.5328], ["Ga", 0.1659, 0.1661, 0.5335], ["Ga", 0.3326, 0.4967, 0.5324], ["Ga", 0.5002, 0.8353, 0.5313], ["Ga", 0.4993, 0.333, 0.5333], ["Ga", 0.6681, 0.6648, 0.5321], ["Ga", 0.8357, 0.0031, 0.5319], ["Ga", 0.6675, 0.169, 0.5338], ["Ga", 0.8327, 0.4991, 0.5331], ["Ga", 0.0007, 0.8344, 0.5327], ["Ga", 0.0015, 0.3336, 0.5336], ["N", 0.0, 0.5, 0.5191], ["N", 0.1667, 0.8333, 0.5191], ["N", 0.0, 0.0, 0.5191], ["N", 0.1667, 0.3333, 0.5191], ["N", 0.3333, 0.6667, 0.5191], ["N", 0.3333, 0.1667, 0.5191], ["N", 0.5, 0.5, 0.5191], ["N", 0.6667, 0.8333, 0.5191], ["N", 0.5, 0.0, 0.5191], ["N", 0.6667, 0.3333, 0.5191], ["N", 0.8333, 0.6667, 0.5191], ["N", 0.8333, 0.1667, 0.5191], ["Ga", 0.0, 0.5, 0.4782], ["Ga", 0.1667, 0.8333, 0.4782], ["Ga", 0.0, 0.0, 0.4782], ["Ga", 0.1667, 0.3333, 0.4782], ["Ga", 0.3333, 0.6667, 0.4782], ["Ga", 0.3333, 0.1667, 0.4782], ["Ga", 0.5, 0.5, 0.4782], ["Ga", 0.6667, 0.8333, 0.4782], ["Ga", 0.5, 0.0, 0.4782], ["Ga", 0.6667, 0.3333, 0.4782], ["Ga", 0.8333, 0.6667, 0.4782], ["Ga", 0.8333, 0.1667, 0.4782], ["N", 0.1667, 0.6667, 0.4648], ["N", 0.3333, 1.0, 0.4648], ["N", 0.1667, 0.1667, 0.4648], ["N", 0.3333, 0.5, 0.4648], ["N", 0.5, 0.8333, 0.4648], ["N", 0.5, 0.3333, 0.4648], ["N", 0.6667, 0.6667, 0.4648], ["N", 0.8333, 1.0, 0.4648], ["N", 0.6667, 0.1667, 0.4648], ["N", 0.8333, 0.5, 0.4648], ["N", 0.0, 0.8333, 0.4648], ["N", 1.0, 0.3333, 0.4648], ["Ga", 0.1667, 0.6667, 0.4239], ["Ga", 0.3333, 1.0, 0.4239], ["Ga", 0.1667, 0.1667, 0.4239], ["Ga", 0.3333, 0.5, 0.4239], ["Ga", 0.5, 0.8333, 0.4239], ["Ga", 0.5, 0.3333, 0.4239], ["Ga", 0.6667, 0.6667, 0.4239], ["Ga", 0.8333, 1.0, 0.4239], ["Ga", 0.6667, 0.1667, 0.4239], ["Ga", 0.8333, 0.5, 0.4239], ["Ga", 0.0, 0.8333, 0.4239], ["Ga", 1.0, 0.3333, 0.4239], ["N", 0.0, 0.5, 0.4105], ["N", 0.1667, 0.8333, 0.4105], ["N", 0.0, 0.0, 0.4105], ["N", 0.1667, 0.3333, 0.4105], ["N", 0.3333, 0.6667, 0.4105], ["N", 0.3333, 0.1667, 0.4105], ["N", 0.5, 0.5, 0.4105], ["N", 0.6667, 0.8333, 0.4105], ["N", 0.5, 0.0, 0.4105], ["N", 0.6667, 0.3333, 0.4105], ["N", 0.8333, 0.6667, 0.4105], ["N", 0.8333, 0.1667, 0.4105], ["Ga", 0.0, 0.5, 0.3696], ["Ga", 0.1667, 0.8333, 0.3696], ["Ga", 0.0, 0.0, 0.3696], ["Ga", 0.1667, 0.3333, 0.3696], ["Ga", 0.3333, 0.6667, 0.3696], ["Ga", 0.3333, 0.1667, 0.3696], ["Ga", 0.5, 0.5, 0.3696], ["Ga", 0.6667, 0.8333, 0.3696], ["Ga", 0.5, 0.0, 0.3696], ["Ga", 0.6667, 0.3333, 0.3696], ["Ga", 0.8333, 0.6667, 0.3696], ["Ga", 0.8333, 0.1667, 0.3696], ["N", 0.1667, 0.6667, 0.3562], ["N", 0.3333, 1.0, 0.3562], ["N", 0.1667, 0.1667, 0.3562], ["N", 0.3333, 0.5, 0.3562], ["N", 0.5, 0.8333, 0.3562], ["N", 0.5, 0.3333, 0.3562], ["N", 0.6667, 0.6667, 0.3562], ["N", 0.8333, 1.0, 0.3562], ["N", 0.6667, 0.1667, 0.3562], ["N", 0.8333, 0.5, 0.3562], ["N", 0.0, 0.8333, 0.3562], ["N", 1.0, 0.3333, 0.3562], ["H", 0.3333, 1.0, 0.3348], ["H", 0.1667, 0.1667, 0.3348], ["H", 0.3333, 0.5, 0.3348], ["H", 0.5, 0.8333, 0.3348], ["H", 0.6667, 0.6667, 0.3348], ["H", 0.6667, 0.1667, 0.3348], ["H", 0.8333, 0.5, 0.3348], ["H", 0.0, 0.8333, 0.3348], ["H", 1.0, 0.3333, 0.3348], ["Ga", 0.9998, 0.4976, 0.0008], ["Ga", 0.1708, 0.8356, 0.0002], ["Ga", 0.002, 0.0002, 0.9999], ["Ga", 0.167, 0.3316, 0.0013], ["Ga", 0.336, 0.6674, 0.9989], ["Ga", 0.3331, 0.1648, 0.9989], ["Ga", 0.5019, 0.5028, 0.9987], ["Ga", 0.6696, 0.8341, 0.0018], ["Ga", 0.5029, 0.001, 0.0015], ["Ga", 0.6696, 0.3332, 0.9998], ["Ga", 0.8365, 0.6685, 0.0008], ["Ga", 0.8359, 0.1666, 0.002], ["N", 0.1686, 0.6657, 0.0127], ["N", 0.3375, 0.0021, 0.014], ["N", 0.1686, 0.1645, 0.0137], ["N", 0.3344, 0.5003, 0.0129], ["N", 0.5009, 0.833, 0.0136], ["N", 0.501, 0.3346, 0.0116], ["N", 0.6678, 0.6661, 0.0137], ["N", 0.8362, 0.9998, 0.0144], ["N", 0.6684, 0.1667, 0.0142], ["N", 0.8345, 0.5014, 0.0136], ["N", 0.0042, 0.8353, 0.0135], ["N", 0.0013, 0.3329, 0.0145], ["Ga", 0.1673, 0.6667, 0.0539], ["Ga", 0.3338, 0.0006, 0.0544], ["Ga", 0.167, 0.1659, 0.0543], ["Ga", 0.3338, 0.5004, 0.0539], ["Ga", 0.4997, 0.833, 0.0544], ["Ga", 0.5, 0.3335, 0.0534], ["Ga", 0.6666, 0.6661, 0.0544], ["Ga", 0.8342, 0.0, 0.0548], ["Ga", 0.6668, 0.1668, 0.0547], ["Ga", 0.8335, 0.5002, 0.0543], ["Ga", 0.0008, 0.8339, 0.0543], ["Ga", 0.0004, 0.3335, 0.0549], ["N", 0.0, 0.5, 0.0677], ["N", 0.1667, 0.8333, 0.0677], ["N", 0.0, 0.0, 0.0677], ["N", 0.1667, 0.3333, 0.0677], ["N", 0.3333, 0.6667, 0.0677], ["N", 0.3333, 0.1667, 0.0677], ["N", 0.5, 0.5, 0.0677], ["N", 0.6667, 0.8333, 0.0677], ["N", 0.5, 0.0, 0.0677], ["N", 0.6667, 0.3333, 0.0677], ["N", 0.8333, 0.6667, 0.0677], ["N", 0.8333, 0.1667, 0.0677], ["Ga", 0.0, 0.5, 0.1086], ["Ga", 0.1667, 0.8333, 0.1086], ["Ga", 0.0, 0.0, 0.1086], ["Ga", 0.1667, 0.3333, 0.1086], ["Ga", 0.3333, 0.6667, 0.1086], ["Ga", 0.3333, 0.1667, 0.1086], ["Ga", 0.5, 0.5, 0.1086], ["Ga", 0.6667, 0.8333, 0.1086], ["Ga", 0.5, 0.0, 0.1086], ["Ga", 0.6667, 0.3333, 0.1086], ["Ga", 0.8333, 0.6667, 0.1086], ["Ga", 0.8333, 0.1667, 0.1086], ["N", 0.1667, 0.6667, 0.122], ["N", 0.3333, 1.0, 0.122], ["N", 0.1667, 0.1667, 0.122], ["N", 0.3333, 0.5, 0.122], ["N", 0.5, 0.8333, 0.122], ["N", 0.5, 0.3333, 0.122], ["N", 0.6667, 0.6667, 0.122], ["N", 0.8333, 1.0, 0.122], ["N", 0.6667, 0.1667, 0.122], ["N", 0.8333, 0.5, 0.122], ["N", 0.0, 0.8333, 0.122], ["N", 1.0, 0.3333, 0.122], ["Ga", 0.1667, 0.6667, 0.163], ["Ga", 0.3333, 1.0, 0.163], ["Ga", 0.1667, 0.1667, 0.163], ["Ga", 0.3333, 0.5, 0.163], ["Ga", 0.5, 0.8333, 0.163], ["Ga", 0.5, 0.3333, 0.163], ["Ga", 0.6667, 0.6667, 0.163], ["Ga", 0.8333, 1.0, 0.163], ["Ga", 0.6667, 0.1667, 0.163], ["Ga", 0.8333, 0.5, 0.163], ["Ga", 0.0, 0.8333, 0.163], ["Ga", 1.0, 0.3333, 0.163], ["N", 0.0, 0.5, 0.1764], ["N", 0.1667, 0.8333, 0.1764], ["N", 0.0, 0.0, 0.1764], ["N", 0.1667, 0.3333, 0.1764], ["N", 0.3333, 0.6667, 0.1764], ["N", 0.3333, 0.1667, 0.1764], ["N", 0.5, 0.5, 0.1764], ["N", 0.6667, 0.8333, 0.1764], ["N", 0.5, 0.0, 0.1764], ["N", 0.6667, 0.3333, 0.1764], ["N", 0.8333, 0.6667, 0.1764], ["N", 0.8333, 0.1667, 0.1764], ["Ga", 0.0, 0.5, 0.2173], ["Ga", 0.1667, 0.8333, 0.2173], ["Ga", 0.0, 0.0, 0.2173], ["Ga", 0.1667, 0.3333, 0.2173], ["Ga", 0.3333, 0.6667, 0.2173], ["Ga", 0.3333, 0.1667, 0.2173], ["Ga", 0.5, 0.5, 0.2173], ["Ga", 0.6667, 0.8333, 0.2173], ["Ga", 0.5, 0.0, 0.2173], ["Ga", 0.6667, 0.3333, 0.2173], ["Ga", 0.8333, 0.6667, 0.2173], ["Ga", 0.8333, 0.1667, 0.2173], ["N", 0.1667, 0.6667, 0.2307], ["N", 0.3333, 1.0, 0.2307], ["N", 0.1667, 0.1667, 0.2307], ["N", 0.3333, 0.5, 0.2307], ["N", 0.5, 0.8333, 0.2307], ["N", 0.5, 0.3333, 0.2307], ["N", 0.6667, 0.6667, 0.2307], ["N", 0.8333, 1.0, 0.2307], ["N", 0.6667, 0.1667, 0.2307], ["N", 0.8333, 0.5, 0.2307], ["N", 0.0, 0.8333, 0.2307], ["N", 1.0, 0.3333, 0.2307], ["H", 0.3333, 1.0, 0.252], ["H", 0.1667, 0.1667, 0.252], ["H", 0.3333, 0.5, 0.252], ["H", 0.5, 0.8333, 0.252], ["H", 0.6667, 0.6667, 0.252], ["H", 0.6667, 0.1667, 0.252], ["H", 0.8333, 0.5, 0.252], ["H", 0.0, 0.8333, 0.252], ["H", 1.0, 0.3333, 0.252], ["O", 0.6745, 0.7143, 0.9173], ["O", 0.3011, 0.3323, 0.8667], ["O", 0.3175, 0.1442, 0.6818], ["Ta", 0.6785, 0.0038, 0.9379], ["O", 0.1046, 0.0387, 0.7241], ["O", 0.5308, 0.1823, 0.7176], ["O", 0.504, 0.5329, 0.9604], ["Ca", 0.6768, 0.2054, 0.644], ["O", 0.885, 0.7021, 0.8514], ["O", 0.0817, 0.5879, 0.8725], ["O", 0.8539, 0.4813, 0.9141], ["O", 0.3483, 0.5779, 0.8446], ["Ta", 0.6937, 0.1746, 0.7093], ["O", 0.0372, 0.2893, 0.8449], ["O", 0.4392, 0.1352, 0.9106], ["O", 0.3113, 0.1371, 0.6249], ["O", 0.8948, 0.6779, 0.6254], ["O", 0.8435, 0.1806, 0.6261], ["O", 0.7423, 0.7923, 0.6836], ["Ta", 0.4928, 0.7695, 0.8326], ["O", 0.992, 0.3144, 0.9192], ["Ca", 0.1659, 0.4344, 0.8811], ["Ca", 0.5997, 0.4146, 0.7255], ["O", 0.9347, 0.9598, 0.6246], ["O", 0.276, 0.8646, 0.912], ["Ta", 0.8658, 0.2647, 0.8331], ["Ca", 0.2543, 0.7477, 0.7084], ["O", 0.4989, 0.147, 0.7906], ["O", 0.9007, 0.4303, 0.8171], ["Ca", 0.8116, 0.484, 0.8689], ["Ca", 0.7042, 0.5828, 0.6503], ["O", 0.7026, 0.1606, 0.918], ["Ta", 0.4311, 0.2652, 0.7841], ["O", 0.3523, 0.8164, 0.8273], ["Ca", 0.1367, 0.605, 0.8274], ["O", 0.983, 0.145, 0.677], ["Ta", 0.578, 0.6727, 0.7031], ["O", 0.6123, 0.9103, 0.857], ["Ca", 0.3376, 0.9824, 0.65], ["O", 0.854, 0.7902, 0.7894], ["O", 0.153, 0.1807, 0.9117], ["Ta", 0.8499, 0.8256, 0.9368], ["Ca", 0.2856, 0.9426, 0.8008], ["O", 0.8249, 0.3122, 0.6828], ["Ta", 0.2953, 0.0978, 0.7199], ["O", 0.5126, 0.0064, 0.9612], ["Ca", 0.1418, 0.148, 0.8394], ["O", 0.8319, 0.1566, 0.9632], ["O", 0.1788, 0.803, 0.6241], ["Ca", 0.7973, 0.9587, 0.7928], ["O", 0.572, 0.7901, 0.7973], ["O", 0.9925, 0.479, 0.9625], ["O", 0.1359, 0.8308, 0.6757], ["Ca", 0.9673, 0.7998, 0.708], ["O", 0.5157, 0.0009, 0.6258], ["O", 0.7867, 0.1479, 0.8028], ["O", 0.1486, 0.2969, 0.9638], ["Ta", 0.3576, 0.0062, 0.94], ["Ca", 0.3956, 0.3158, 0.9112], ["Ca", 0.7763, 0.8342, 0.8707], ["O", 0.5199, 0.5542, 0.6251], ["O", 0.0335, 0.6558, 0.7278], ["Ca", 0.1103, 0.8062, 0.8787], ["O", 0.8782, 0.5957, 0.6793], ["O", 0.8487, 0.7007, 0.9629], ["O", 0.8382, 0.003, 0.9198], ["O", 0.7866, 0.384, 0.7309], ["Ca", 0.7419, 0.2953, 0.7748], ["O", 0.7407, 0.2451, 0.8611], ["Ta", 0.0332, 0.6684, 0.6498], ["O", 0.3705, 0.2591, 0.7456], ["Ca", 0.7889, 0.9898, 0.6548], ["O", 0.2008, 0.8477, 0.9626], ["O", 0.6293, 0.0412, 0.6816], ["O", 0.3537, 0.6752, 0.9599], ["O", 0.7761, 0.1239, 0.7377], ["Ta", 0.8411, 0.3499, 0.9376], ["Ca", 0.4027, 0.3487, 0.6465], ["Ta", 0.4657, 0.4744, 0.85], ["O", 0.1904, 0.3187, 0.6285], ["O", 0.6075, 0.6699, 0.8433], ["Ca", 0.0052, 0.1841, 0.7204], ["O", 0.4627, 0.4087, 0.8135], ["Ca", 0.0274, 0.3449, 0.6528], ["O", 0.6722, 0.8466, 0.9629], ["Ta", 0.9722, 0.8174, 0.8209], ["O", 0.5374, 0.8565, 0.9177], ["O", 0.0992, 0.5692, 0.6762], ["Ta", 0.9565, 0.4877, 0.7083], ["Ta", 0.4905, 0.6601, 0.9356], ["O", 0.0564, 0.4091, 0.7225], ["O", 0.6183, 0.4155, 0.7727], ["O", 0.9192, 0.9644, 0.8324], ["Ca", 0.5536, 0.0584, 0.88], ["O", 0.6995, 0.3299, 0.9624], ["O", 0.0768, 0.7458, 0.8034], ["Ta", 0.0297, 0.1784, 0.9363], ["O", 0.2943, 0.941, 0.7323], ["O", 0.3277, 0.1389, 0.9606], ["Ca", 0.6375, 0.6208, 0.7857], ["O", 0.2506, 0.1462, 0.7984], ["O", 0.9811, 0.9982, 0.9608], ["Ca", 0.1574, 0.659, 0.9356], ["O", 0.9577, 0.8325, 0.9078], ["O", 0.5769, 0.4418, 0.8742], ["O", 0.6328, 0.642, 0.7378], ["O", 0.014, 0.5128, 0.6257], ["O", 0.3696, 0.5363, 0.9102], ["O", 0.5261, 0.4976, 0.6867], ["Ca", 0.1154, 0.0919, 0.6507], ["O", 0.1507, 0.9455, 0.8405], ["O", 0.6373, 0.3675, 0.627], ["O", 0.443, 0.7207, 0.7058]]}, "structure_after_r2scan": {"lattice_angstrom": [[9.567, 5.524, 0.0], [-9.567, 5.524, 0.0], [0.0, 0.0, 47.81]], "sites_fractional": [["Ga", 0.9987, 0.4974, 0.587], ["Ga", 0.1699, 0.833, 0.5864], ["Ga", 0.9903, 0.9944, 0.5883], ["Ga", 0.1668, 0.327, 0.5902], ["Ga", 0.3308, 0.6636, 0.5804], ["Ga", 0.3274, 0.1605, 0.5876], ["Ga", 0.5025, 0.5062, 0.5884], ["Ga", 0.67, 0.8329, 0.5803], ["Ga", 0.5016, 0.0031, 0.5877], ["Ga", 0.6595, 0.3428, 0.5884], ["Ga", 0.8466, 0.6707, 0.5874], ["Ga", 0.8338, 0.1708, 0.5877], ["N", 0.1654, 0.6644, 0.5723], ["N", 0.3348, 0.9982, 0.573], ["N", 0.1598, 0.1608, 0.5741], ["N", 0.3314, 0.4971, 0.5738], ["N", 0.5003, 0.8317, 0.5733], ["N", 0.4914, 0.3345, 0.5736], ["N", 0.6756, 0.6683, 0.5736], ["N", 0.83, 0.0036, 0.5722], ["N", 0.6667, 0.1744, 0.5744], ["N", 0.8333, 0.4998, 0.5734], ["N", 0.0054, 0.8366, 0.5731], ["N", 0.0045, 0.3339, 0.5742], ["Ga", 0.1645, 0.6663, 0.5317], ["Ga", 0.3334, 0.0004, 0.5328], ["Ga", 0.1658, 0.1659, 0.5336], ["Ga", 0.3324, 0.4967, 0.5326], ["Ga", 0.5001, 0.835, 0.5314], ["Ga", 0.4987, 0.3326, 0.5332], ["Ga", 0.6681, 0.6647, 0.5323], ["Ga", 0.8353, 0.0028, 0.5318], ["Ga", 0.6673, 0.1689, 0.5336], ["Ga", 0.8327, 0.4992, 0.533], ["Ga", 0.0008, 0.8343, 0.5328], ["Ga", 0.0014, 0.3335, 0.5335], ["N", 0.0, 0.5, 0.5191], ["N", 0.1667, 0.8333, 0.5191], ["N", 0.0, 0.0, 0.5191], ["N", 0.1667, 0.3333, 0.5191], ["N", 0.3333, 0.6667, 0.5191], ["N", 0.3333, 0.1667, 0.5191], ["N", 0.5, 0.5, 0.5191], ["N", 0.6667, 0.8333, 0.5191], ["N", 0.5, 0.0, 0.5191], ["N", 0.6667, 0.3333, 0.5191], ["N", 0.8333, 0.6667, 0.5191], ["N", 0.8333, 0.1667, 0.5191], ["Ga", 0.0, 0.5, 0.4782], ["Ga", 0.1667, 0.8333, 0.4782], ["Ga", 0.0, 0.0, 0.4782], ["Ga", 0.1667, 0.3333, 0.4782], ["Ga", 0.3333, 0.6667, 0.4782], ["Ga", 0.3333, 0.1667, 0.4782], ["Ga", 0.5, 0.5, 0.4782], ["Ga", 0.6667, 0.8333, 0.4782], ["Ga", 0.5, 0.0, 0.4782], ["Ga", 0.6667, 0.3333, 0.4782], ["Ga", 0.8333, 0.6667, 0.4782], ["Ga", 0.8333, 0.1667, 0.4782], ["N", 0.1667, 0.6667, 0.4648], ["N", 0.3333, 1.0, 0.4648], ["N", 0.1667, 0.1667, 0.4648], ["N", 0.3333, 0.5, 0.4648], ["N", 0.5, 0.8333, 0.4648], ["N", 0.5, 0.3333, 0.4648], ["N", 0.6667, 0.6667, 0.4648], ["N", 0.8333, 1.0, 0.4648], ["N", 0.6667, 0.1667, 0.4648], ["N", 0.8333, 0.5, 0.4648], ["N", 0.0, 0.8333, 0.4648], ["N", 1.0, 0.3333, 0.4648], ["Ga", 0.1667, 0.6667, 0.4239], ["Ga", 0.3333, 1.0, 0.4239], ["Ga", 0.1667, 0.1667, 0.4239], ["Ga", 0.3333, 0.5, 0.4239], ["Ga", 0.5, 0.8333, 0.4239], ["Ga", 0.5, 0.3333, 0.4239], ["Ga", 0.6667, 0.6667, 0.4239], ["Ga", 0.8333, 1.0, 0.4239], ["Ga", 0.6667, 0.1667, 0.4239], ["Ga", 0.8333, 0.5, 0.4239], ["Ga", 0.0, 0.8333, 0.4239], ["Ga", 1.0, 0.3333, 0.4239], ["N", 0.0, 0.5, 0.4105], ["N", 0.1667, 0.8333, 0.4105], ["N", 0.0, 0.0, 0.4105], ["N", 0.1667, 0.3333, 0.4105], ["N", 0.3333, 0.6667, 0.4105], ["N", 0.3333, 0.1667, 0.4105], ["N", 0.5, 0.5, 0.4105], ["N", 0.6667, 0.8333, 0.4105], ["N", 0.5, 0.0, 0.4105], ["N", 0.6667, 0.3333, 0.4105], ["N", 0.8333, 0.6667, 0.4105], ["N", 0.8333, 0.1667, 0.4105], ["Ga", 0.0, 0.5, 0.3696], ["Ga", 0.1667, 0.8333, 0.3696], ["Ga", 0.0, 0.0, 0.3696], ["Ga", 0.1667, 0.3333, 0.3696], ["Ga", 0.3333, 0.6667, 0.3696], ["Ga", 0.3333, 0.1667, 0.3696], ["Ga", 0.5, 0.5, 0.3696], ["Ga", 0.6667, 0.8333, 0.3696], ["Ga", 0.5, 0.0, 0.3696], ["Ga", 0.6667, 0.3333, 0.3696], ["Ga", 0.8333, 0.6667, 0.3696], ["Ga", 0.8333, 0.1667, 0.3696], ["N", 0.1667, 0.6667, 0.3562], ["N", 0.3333, 1.0, 0.3562], ["N", 0.1667, 0.1667, 0.3562], ["N", 0.3333, 0.5, 0.3562], ["N", 0.5, 0.8333, 0.3562], ["N", 0.5, 0.3333, 0.3562], ["N", 0.6667, 0.6667, 0.3562], ["N", 0.8333, 1.0, 0.3562], ["N", 0.6667, 0.1667, 0.3562], ["N", 0.8333, 0.5, 0.3562], ["N", 0.0, 0.8333, 0.3562], ["N", 1.0, 0.3333, 0.3562], ["H", 0.3333, 1.0, 0.3348], ["H", 0.1667, 0.1667, 0.3348], ["H", 0.3333, 0.5, 0.3348], ["H", 0.5, 0.8333, 0.3348], ["H", 0.6667, 0.6667, 0.3348], ["H", 0.6667, 0.1667, 0.3348], ["H", 0.8333, 0.5, 0.3348], ["H", 0.0, 0.8333, 0.3348], ["H", 1.0, 0.3333, 0.3348], ["Ga", 0.998, 0.4982, 0.9994], ["Ga", 0.1691, 0.8355, 0.9995], ["Ga", 0.0004, 0.0002, 0.0006], ["Ga", 0.1653, 0.3315, 0.0009], ["Ga", 0.3346, 0.6674, 0.999], ["Ga", 0.3312, 0.1657, 0.9995], ["Ga", 0.5, 0.5018, 0.9986], ["Ga", 0.6678, 0.834, 0.0019], ["Ga", 0.5016, 0.001, 0.0018], ["Ga", 0.6678, 0.3329, 0.9999], ["Ga", 0.8347, 0.6673, 0.0013], ["Ga", 0.8336, 0.1659, 0.0019], ["N", 0.1667, 0.6657, 0.0123], ["N", 0.3358, 0.0018, 0.0138], ["N", 0.1667, 0.1652, 0.0139], ["N", 0.3328, 0.5, 0.0128], ["N", 0.4996, 0.8331, 0.0137], ["N", 0.4999, 0.3346, 0.0119], ["N", 0.6658, 0.6657, 0.0136], ["N", 0.8344, 0.9997, 0.0145], ["N", 0.667, 0.1666, 0.0143], ["N", 0.8336, 0.5006, 0.0135], ["N", 0.0031, 0.8352, 0.0135], ["N", 0.9996, 0.3338, 0.0139], ["Ga", 0.1667, 0.6665, 0.0536], ["Ga", 0.3334, 0.0003, 0.0544], ["Ga", 0.1668, 0.1663, 0.0544], ["Ga", 0.3336, 0.5003, 0.0538], ["Ga", 0.4995, 0.8331, 0.0545], ["Ga", 0.4999, 0.3337, 0.0535], ["Ga", 0.6662, 0.666, 0.0544], ["Ga", 0.8338, 0.0001, 0.0549], ["Ga", 0.6666, 0.1668, 0.0547], ["Ga", 0.8336, 0.5, 0.0542], ["Ga", 0.0009, 0.8339, 0.0543], ["Ga", 0.0002, 0.3339, 0.0544], ["N", 0.0, 0.5, 0.0677], ["N", 0.1667, 0.8333, 0.0677], ["N", 0.0, 0.0, 0.0677], ["N", 0.1667, 0.3333, 0.0677], ["N", 0.3333, 0.6667, 0.0677], ["N", 0.3333, 0.1667, 0.0677], ["N", 0.5, 0.5, 0.0677], ["N", 0.6667, 0.8333, 0.0677], ["N", 0.5, 0.0, 0.0677], ["N", 0.6667, 0.3333, 0.0677], ["N", 0.8333, 0.6667, 0.0677], ["N", 0.8333, 0.1667, 0.0677], ["Ga", 0.0, 0.5, 0.1086], ["Ga", 0.1667, 0.8333, 0.1086], ["Ga", 0.0, 0.0, 0.1086], ["Ga", 0.1667, 0.3333, 0.1086], ["Ga", 0.3333, 0.6667, 0.1086], ["Ga", 0.3333, 0.1667, 0.1086], ["Ga", 0.5, 0.5, 0.1086], ["Ga", 0.6667, 0.8333, 0.1086], ["Ga", 0.5, 0.0, 0.1086], ["Ga", 0.6667, 0.3333, 0.1086], ["Ga", 0.8333, 0.6667, 0.1086], ["Ga", 0.8333, 0.1667, 0.1086], ["N", 0.1667, 0.6667, 0.122], ["N", 0.3333, 1.0, 0.122], ["N", 0.1667, 0.1667, 0.122], ["N", 0.3333, 0.5, 0.122], ["N", 0.5, 0.8333, 0.122], ["N", 0.5, 0.3333, 0.122], ["N", 0.6667, 0.6667, 0.122], ["N", 0.8333, 1.0, 0.122], ["N", 0.6667, 0.1667, 0.122], ["N", 0.8333, 0.5, 0.122], ["N", 0.0, 0.8333, 0.122], ["N", 1.0, 0.3333, 0.122], ["Ga", 0.1667, 0.6667, 0.163], ["Ga", 0.3333, 1.0, 0.163], ["Ga", 0.1667, 0.1667, 0.163], ["Ga", 0.3333, 0.5, 0.163], ["Ga", 0.5, 0.8333, 0.163], ["Ga", 0.5, 0.3333, 0.163], ["Ga", 0.6667, 0.6667, 0.163], ["Ga", 0.8333, 1.0, 0.163], ["Ga", 0.6667, 0.1667, 0.163], ["Ga", 0.8333, 0.5, 0.163], ["Ga", 0.0, 0.8333, 0.163], ["Ga", 1.0, 0.3333, 0.163], ["N", 0.0, 0.5, 0.1764], ["N", 0.1667, 0.8333, 0.1764], ["N", 0.0, 0.0, 0.1764], ["N", 0.1667, 0.3333, 0.1764], ["N", 0.3333, 0.6667, 0.1764], ["N", 0.3333, 0.1667, 0.1764], ["N", 0.5, 0.5, 0.1764], ["N", 0.6667, 0.8333, 0.1764], ["N", 0.5, 0.0, 0.1764], ["N", 0.6667, 0.3333, 0.1764], ["N", 0.8333, 0.6667, 0.1764], ["N", 0.8333, 0.1667, 0.1764], ["Ga", 0.0, 0.5, 0.2173], ["Ga", 0.1667, 0.8333, 0.2173], ["Ga", 0.0, 0.0, 0.2173], ["Ga", 0.1667, 0.3333, 0.2173], ["Ga", 0.3333, 0.6667, 0.2173], ["Ga", 0.3333, 0.1667, 0.2173], ["Ga", 0.5, 0.5, 0.2173], ["Ga", 0.6667, 0.8333, 0.2173], ["Ga", 0.5, 0.0, 0.2173], ["Ga", 0.6667, 0.3333, 0.2173], ["Ga", 0.8333, 0.6667, 0.2173], ["Ga", 0.8333, 0.1667, 0.2173], ["N", 0.1667, 0.6667, 0.2307], ["N", 0.3333, 1.0, 0.2307], ["N", 0.1667, 0.1667, 0.2307], ["N", 0.3333, 0.5, 0.2307], ["N", 0.5, 0.8333, 0.2307], ["N", 0.5, 0.3333, 0.2307], ["N", 0.6667, 0.6667, 0.2307], ["N", 0.8333, 1.0, 0.2307], ["N", 0.6667, 0.1667, 0.2307], ["N", 0.8333, 0.5, 0.2307], ["N", 0.0, 0.8333, 0.2307], ["N", 1.0, 0.3333, 0.2307], ["H", 0.3333, 1.0, 0.252], ["H", 0.1667, 0.1667, 0.252], ["H", 0.3333, 0.5, 0.252], ["H", 0.5, 0.8333, 0.252], ["H", 0.6667, 0.6667, 0.252], ["H", 0.6667, 0.1667, 0.252], ["H", 0.8333, 0.5, 0.252], ["H", 0.0, 0.8333, 0.252], ["H", 1.0, 0.3333, 0.252], ["O", 0.6692, 0.7089, 0.9183], ["O", 0.2792, 0.3387, 0.8672], ["O", 0.3059, 0.1497, 0.6822], ["Ta", 0.6707, 0.0031, 0.9378], ["O", 0.0927, 0.0368, 0.7236], ["O", 0.5152, 0.1863, 0.719], ["O", 0.4961, 0.5247, 0.9601], ["Ca", 0.6706, 0.202, 0.6426], ["O", 0.8706, 0.692, 0.854], ["O", 0.1125, 0.6103, 0.8834], ["O", 0.8296, 0.4639, 0.9119], ["O", 0.3261, 0.5808, 0.8425], ["Ta", 0.6739, 0.1746, 0.708], ["O", 0.9856, 0.2524, 0.8554], ["O", 0.4358, 0.145, 0.9121], ["O", 0.3083, 0.1349, 0.6252], ["O", 0.8905, 0.6741, 0.6251], ["O", 0.8388, 0.1773, 0.6254], ["O", 0.7325, 0.7877, 0.6815], ["Ta", 0.4858, 0.7773, 0.8369], ["O", 0.9784, 0.3064, 0.9202], ["Ca", 0.1437, 0.4235, 0.8852], ["Ca", 0.5873, 0.4154, 0.7272], ["O", 0.9274, 0.957, 0.624], ["O", 0.287, 0.8812, 0.9118], ["Ta", 0.838, 0.2573, 0.8382], ["Ca", 0.2479, 0.7405, 0.7077], ["O", 0.4822, 0.1451, 0.7917], ["O", 0.9058, 0.4428, 0.8307], ["Ca", 0.7614, 0.466, 0.8687], ["Ca", 0.6993, 0.576, 0.6501], ["O", 0.693, 0.155, 0.9173], ["Ta", 0.4199, 0.2699, 0.7869], ["O", 0.3602, 0.8483, 0.8406], ["Ca", 0.1353, 0.6213, 0.8362], ["O", 0.9677, 0.1355, 0.6766], ["Ta", 0.5715, 0.67, 0.7018], ["O", 0.6364, 0.9379, 0.8536], ["Ca", 0.3375, 0.9808, 0.6509], ["O", 0.8367, 0.7894, 0.7942], ["O", 0.1399, 0.1775, 0.911], ["Ta", 0.8409, 0.822, 0.939], ["Ca", 0.2845, 0.963, 0.8127], ["O", 0.8098, 0.3074, 0.6816], ["Ta", 0.2852, 0.0997, 0.72], ["O", 0.5102, 0.0072, 0.9614], ["Ca", 0.1192, 0.1419, 0.8469], ["O", 0.8249, 0.1532, 0.9632], ["O", 0.1774, 0.8012, 0.6239], ["Ca", 0.7759, 0.9587, 0.8023], ["O", 0.5485, 0.7836, 0.8009], ["O", 0.987, 0.4845, 0.9608], ["O", 0.1301, 0.8266, 0.6748], ["Ca", 0.9724, 0.7993, 0.7083], ["O", 0.5105, 0.9956, 0.6248], ["O", 0.7962, 0.171, 0.803], ["O", 0.1435, 0.2963, 0.9634], ["Ta", 0.357, 0.0144, 0.9411], ["Ca", 0.3845, 0.3177, 0.9132], ["Ca", 0.7702, 0.8508, 0.8756], ["O", 0.5149, 0.5497, 0.6249], ["O", 0.0287, 0.6486, 0.7275], ["Ca", 0.0998, 0.808, 0.8837], ["O", 0.8751, 0.5938, 0.6789], ["O", 0.8435, 0.694, 0.9634], ["O", 0.8311, 0.0001, 0.9201], ["O", 0.7725, 0.3813, 0.7298], ["Ca", 0.7091, 0.2651, 0.7722], ["O", 0.6842, 0.2284, 0.8591], ["Ta", 0.0293, 0.6648, 0.6492], ["O", 0.351, 0.2512, 0.7491], ["Ca", 0.7783, 0.9838, 0.6537], ["O", 0.1984, 0.8504, 0.9617], ["O", 0.5992, 0.0408, 0.6803], ["O", 0.3541, 0.6772, 0.9602], ["O", 0.7502, 0.1179, 0.7362], ["Ta", 0.8316, 0.3477, 0.9373], ["Ca", 0.3919, 0.3465, 0.6471], ["Ta", 0.4423, 0.4789, 0.8513], ["O", 0.1823, 0.3137, 0.6283], ["O", 0.5776, 0.6787, 0.8549], ["Ca", 0.98, 0.1675, 0.7206], ["O", 0.4642, 0.4321, 0.8143], ["Ca", 0.0199, 0.3392, 0.653], ["O", 0.6686, 0.8429, 0.9629], ["Ta", 0.9586, 0.8144, 0.825], ["O", 0.5343, 0.8529, 0.9169], ["O", 0.0904, 0.5628, 0.6759], ["Ta", 0.9453, 0.4817, 0.7077], ["Ta", 0.4865, 0.6566, 0.9361], ["O", 0.0379, 0.3932, 0.7205], ["O", 0.608, 0.413, 0.774], ["O", 0.9083, 0.9586, 0.8369], ["Ca", 0.5151, 0.0321, 0.8801], ["O", 0.6909, 0.3262, 0.9625], ["O", 0.0808, 0.7607, 0.8082], ["Ta", 0.0199, 0.1731, 0.937], ["O", 0.2786, 0.9362, 0.7274], ["O", 0.321, 0.1447, 0.9612], ["Ca", 0.6253, 0.623, 0.7841], ["O", 0.2523, 0.1632, 0.8068], ["O", 0.975, 0.997, 0.9617], ["Ca", 0.1676, 0.6619, 0.9326], ["O", 0.9501, 0.8386, 0.9096], ["O", 0.5465, 0.4332, 0.8749], ["O", 0.626, 0.644, 0.7371], ["O", 0.0133, 0.5104, 0.6251], ["O", 0.3624, 0.5363, 0.9106], ["O", 0.5212, 0.4937, 0.6866], ["Ca", 0.1063, 0.0857, 0.6511], ["O", 0.1334, 0.9453, 0.8467], ["O", 0.6372, 0.3669, 0.6259], ["O", 0.4326, 0.7124, 0.7023]]}, "definitions": "The barrier for holes is the channel's valence edge less the insulator's, and that for electrons is the insulator's conduction edge less the channel's. By our own rule, the glass's valence edge passes over one filled level for every 20 anions, which in oxides usually puts it 0.2 to 0.7 eV under the highest, and with nitrogen can put it further. Its conduction edge passes over up to as many empty levels that are spread over fewer than ten atoms.", "run_times": ["r²SCAN and HSE06 on the channel's crystal (4 atoms): 11 s on 16 vCPUs (Intel Xeon).", "melt, quench and vibrations of the glass with PET-MAD, 6 runs (104 atoms): 1,670 to 2,508 s each on 4 vCPUs (AMD EPYC).", "r²SCAN relaxation of the glass in the DFT code, 6 runs (104 atoms): 257 to 1,081 s each on 16 vCPUs (AMD EPYC, Intel Xeon).", "levels of the glass in the DFT code, once with HSE06 and twice with dielectric-dependent PBE0, 6 runs (104 atoms): 251 to 654 s each on 16 vCPUs (AMD EPYC, Intel Xeon).", "melt and quench of the insulator on the channel with PET-MAD, 10 runs (281 atoms): 1,226 to 1,910 s each on 16 vCPUs (AMD EPYC, Intel Xeon).", "r²SCAN relaxation of the stack in the DFT code, 10 runs (371 atoms): 450 to 1,004 s each on 16 vCPUs (AMD EPYC, Intel Xeon)."]}